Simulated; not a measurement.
{"formula": "MgCo2B2", "space_group": "I4/mmm", "property": "relaxed structure and formation energy", "method": {"name": "r²SCAN", "program": "dft", "known_error": "On alloys and other crystals with few anions or none in our tests, it missed measured formation enthalpies by 0.05 eV per atom and volumes by 1.5% on average. Its competing phases and elements may have used any of our builds. Put on one zero, their energies agreed within 0.13 meV per atom in nine of ten, but about one magnetic run in fifty ended in another state."}, "notes": ["A learned potential took the relaxation's first steps, and DFT finished it. No distortion of lower symmetry was looked for, except any that an order of spins or orbitals brings, so the crystal may be unstable against one.", "The hull is built from a list of measured and predicted phases of these elements, in the same method. Most of those were relaxed by a learned potential and then loosely by DFT, which in a few left the potential's cell as it was.", "In our tests the cohesive energies of 22 transition metals missed by 0.4 eV per atom on average, and a compound carries its elements' errors in proportion.", "The states at the Fermi level are averaged over about 0.1 eV.", "The formation energy is relative to hcp Mg, ferromagnetic fcc Co (lower in r²SCAN than its usual form) and α-rhombohedral B.", "Our list of phases has no other structure of this formula, so none was compared.", "r²SCAN puts the magnetic metals Cr, Fe and Co too low in energy beside many of their compounds, so one that has been made can seem unstable, most of all where that element is among its competing phases. In our tests, the formation energies of CoSb, Co₂P, Zr₂Co, HfCo₂, FeGe, FeSi and Cr₃Si lay about 0.1 to 0.2 eV per atom above measured ones, but those of Pt's alloys with Cr or Fe (CrPt₃, FePt, FePt₃ and Fe₃Pt) lay about as far below."], "structure": {"cell": {"a": 3.435, "c": 8.158}, "sites": [["Mg", "2a", 0, 0, 0], ["Co", "4d", 0, 0.5, 0.25], ["B", "4e", 0, 0, 0.3811]], "relaxed_in": "r²SCAN", "before_relaxation": {"source": "a calculated one from the Open Quantum Materials Database", "space_group": "I4/mmm", "cell": {"a": 3.456, "c": 8.171}, "sites": [["Mg", "2a", 0, 0, 0], ["Co", "4d", 0, 0.5, 0.25], ["B", "4e", 0, 0, 0.3841]]}}, "values": {"formation_energy_eV_per_atom": -0.229, "energy_above_hull_meV_per_atom": 13, "cohesive_energy_eV_per_atom": 4.94, "band_gap_eV": 0.0, "states_at_fermi_level_per_eV_per_atom": 0.21, "unenhanced_sommerfeld_coefficient_mJ_per_K2_per_mol_of_atoms": 0.5, "density_g_per_cm3": 5.65, "volume_Å3_per_atom": 9.63, "magnetic_order": "none", "dimensions_of_bonding": 3, "is_polar": false, "nearest_neighbours_Å": {"B–B": 1.94, "Co–B": 2.02, "Mg–B": 2.62}, "neighbours": {"Mg": "8 B at 2.62 Å and 8 Co at 2.67 Å [2 more B at 3.11 Å]", "Co": "4 B at 2.02 Å, 4 Co at 2.43 Å and 4 Mg at 2.67 Å [CoB₄ tetrahedron, angles 106 to 116°]", "B": "1 B at 1.94 Å, 4 Co at 2.02 Å and 4 Mg at 2.62 Å"}, "shortest_distances_of_other_pairs_Å": {"Mg–Mg": 3.44}, "lowest_mixture_of_other_formulas": [{"formula": "MgCoB", "space_group": "P2_1/c", "share_of_atoms": 0.6, "formation_energy_eV_per_atom": -0.212, "structure_is_from": "our own calculations"}, {"formula": "CoB", "space_group": "Pnma", "share_of_atoms": 0.4, "formation_energy_eV_per_atom": -0.287, "structure_is_from": "the Materials Project"}], "energy_above_that_mixture_meV_per_atom": 13}, "notes_on_the_results": {"notes": ["The relaxed crystal is itself among the listed phases, one from OQMD.", "No lower state came from starting with parallel or opposed spins.", "Its electrons could fill whole bands, but these overlap the next by at least 1.35 eV."]}, "run_times": {"relaxation_and_ground_state": ["The learned potential PET-OMat, first guess at the structure, which DFT may not use (5 atoms): 9 s on 4 vCPUs (Intel Xeon).", "r²SCAN single point, 10 runs: from 5 s (5 atoms, 600 k-points, light settings) to 9 s (10 atoms, 300 k-points, spin-polarised, light settings) on 4 vCPUs (AMD EPYC), summing to 75 s.", "r²SCAN relaxation (5 atoms, 864 k-points, 6 steps): 11 s on 4 vCPUs (AMD EPYC).", "r²SCAN single point with band energies (5 atoms, 864 k-points, bands at 387 k-points): 10 s on 4 vCPUs (AMD EPYC).", "Together these used 7.0 vCPU-minutes."]}}